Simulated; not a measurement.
{"material": "amorphous SiO₂/largely crystalline HfO₂ with an oxide layer of 75% V and 25% La", "family": "dipole layers between amorphous silica and largely crystalline hafnia", "design": {"dopant": "La", "codopant": "V", "share": 75}, "added_cations_1e14_per_cm2": {"La": 1.81, "V": 5.44}, "method": "Learned potentials made this structure. NEP89 quenched the two films, and PET-MAD relaxed them, and then, with every mass set to 25 u, melted the middle of the stack at 5000 K, held it at 3200 K for 4.5 ps, cooled it to 1400 K in 9 ps and then to 100 K, and relaxed it. r²SCAN at 500 eV (PAW, Γ point, dipole correction) then relaxed it for up to 12 steps, towards 0.12 eV/Å. Atoms tagged 0 stayed where the potentials put them, and those tagged 2 moved as one body. The undoped stacks' and crystalline oxides' values were calculated beforehand in the DFT code, with the same PAW files. A threshold shift is the vacuum step of a blank, which is the same stack with a layer of HfO₂, less this stack's.", "check_against_measurements": "This method missed its check: for six elements, differences between mean shifts were 0.32 V off, where 0.25 was allowed and predicting no change gives 0.44. That supports a large change's direction, and not its size. The other quantities are unchecked. No measured shift was compared for V.", "limits": "There is no silicon channel, gate metal or fixed charge, and the layer was put at the interface by hand. The potentials have no explicit long-range electrostatics. PET-MAD's energies favour large dipoles more than r²SCAN's do, so it probably exaggerates differences between layers. The slab's free faces can set its gap. The melt's height is fixed by an assumed volume for each oxide, which the added thickness mostly repeats.", "note": "This is one small glass. Its step scatters from glass to glass by 0.6 to 1.2 V, depending on the layer, so only the mean of many is a prediction. A state's shares are as the DFT code divides it among the atoms, and another division would give other shares.", "zero_of_the_shifts": "The blank only adds HfO₂ to HfO₂, which should shift nothing, yet its vacuum step lies 0.26 ± 0.05 V from that of the stack with no layer, for an unknown cause. So the zero of these shifts is unsure by about that much, and those from the blank were mostly more negative than the measured ones.", "threshold_shift_of_all_cells_V": {"mean": -0.343, "standard_error": 0.073, "cells": 127, "mean_from_the_stack_with_no_layer": -0.077}, "r2SCAN": {"vacuum_step_hafnia_less_silica_eV": -2.417, "slab_gap_eV": 1.604, "highest_filled_state_shares": {"O": 0.95, "Si": 0.05, "Hf": 0.0, "La": 0.0, "V": 0.0}, "lowest_empty_state_shares": {"O": 0.24, "Si": 0.0, "Hf": 0.0, "La": 0.01, "V": 0.74}, "threshold_shift_V": 0.868, "largest_force_left_eV_per_angstrom": 0.089, "dopants": {"La": {"effective_coordination_number": 6.96, "oxygen_bond_angstrom": 2.492, "share_of_its_oxygens_on_Si": 0.23, "share_of_its_oxygens_on_Hf": 0.23}, "V": {"effective_coordination_number": 3.83, "oxygen_bond_angstrom": 1.717, "share_of_its_oxygens_on_Si": 0.27, "share_of_its_oxygens_on_Hf": 0.27}}, "Si_O_Si_bridges": 45, "oxygens_on_one_Si": 7, "O_O_bonds": 0}, "structure_from_the_learned_potentials": {"cell_angstrom": [10.5, 10.5, 30.0], "elements": "O O Si O O O O O O O Si O O O Si Si O O Si Si O O Si Si O O Si O Si Si O Si Si Si Si Si O Si Si O Si O Si O O O O O Si O O O O O O Si O O O O O O O Si O O Si O O O O O Hf O O Hf O O O O O Hf Hf Hf O Hf O O O O Hf O O O Hf O O Hf Hf O O O O O O O Hf O O O Hf Hf Hf O O O O O O O O Hf O O O Hf Hf Hf O Hf O Hf O O Hf O O O O Hf Hf Hf O O O O La V La V O O V V O O O O O V O O O O O O O V O O", "tags": "01011101001011010000100101111100011100000000010100001111011111011111100021121221221111222221221111221121121221112112212122112112122221121122122111111111111111111111111111", "positions_angstrom": [[8.918, 8.432, 8.472], [0.806, 0.811, 11.415], [9.775, 1.052, 7.239], [7.046, 9.637, 9.91], [9.281, 9.086, 11.099], [5.273, 0.656, 11.095], [4.837, 8.443, 8.07], [8.642, 1.849, 17.551], [6.283, 1.078, 8.686], [0.777, 1.049, 6.651], [5.84, 9.013, 13.437], [5.702, 6.305, 5.642], [2.784, 2.542, 12.406], [4.618, 6.493, 10.014], [7.134, 6.383, 6.514], [2.01, 1.125, 12.451], [3.78, 4.45, 5.387], [2.109, 9.531, 5.526], [1.842, 8.138, 6.368], [5.511, 2.351, 8.04], [7.371, 8.965, 13.008], [2.535, 3.349, 7.341], [4.111, 5.93, 6.038], [8.381, 3.415, 10.482], [6.579, 3.515, 7.818], [9.504, 10.188, 13.51], [0.256, 1.639, 10.107], [3.834, 4.908, 12.072], [8.479, 9.874, 12.267], [8.24, 8.564, 9.924], [4.159, 5.885, 7.662], [8.142, 3.76, 7.54], [2.794, 3.078, 8.91], [1.033, 6.228, 12.228], [3.372, 5.659, 10.663], [2.69, 4.077, 12.868], [8.94, 2.442, 6.939], [2.239, 0.499, 6.224], [9.228, 8.556, 6.882], [8.087, 7.658, 6.112], [5.133, 6.892, 8.505], [8.111, 5.044, 6.515], [3.501, 2.99, 6.076], [4.367, 2.756, 9.109], [4.866, 2.257, 6.566], [5.57, 5.322, 14.812], [2.849, 6.98, 5.719], [8.192, 4.609, 11.577], [3.508, 9.333, 8.4], [3.264, 0.193, 7.506], [6.653, 6.576, 8.056], [2.259, 8.384, 7.937], [7.802, 7.09, 10.52], [2.201, 6.702, 11.199], [3.061, 10.449, 12.38], [4.229, 9.979, 11.351], [0.204, 7.961, 6.424], [2.671, 4.526, 9.728], [7.84, 0.687, 11.657], [7.968, 6.418, 13.223], [4.898, 8.722, 12.149], [1.325, 1.211, 13.957], [8.663, 4.085, 9.051], [6.732, 0.814, 10.32], [3.467, 9.596, 9.976], [7.088, 2.502, 10.449], [8.472, 6.238, 11.723], [1.668, 2.118, 9.481], [1.268, 6.767, 13.806], [9.102, 10.183, 6.63], [2.8, 1.732, 5.294], [9.939, 0.973, 8.858], [10.337, 7.96, 24.28], [5.109, 10.343, 21.068], [6.693, 2.397, 18.99], [6.837, 2.713, 24.282], [1.629, 4.88, 20.776], [1.59, 4.006, 24.654], [3.337, 1.237, 22.892], [5.104, 7.828, 20.739], [10.335, 9.212, 22.696], [3.337, 2.711, 24.28], [5.006, 1.091, 19.416], [10.29, 8.897, 20.574], [0.254, 2.217, 19.619], [8.51, 6.423, 19.337], [8.587, 1.567, 24.706], [3.337, 6.488, 22.894], [6.838, 6.487, 22.894], [8.586, 9.256, 24.654], [8.587, 5.375, 23.181], [8.588, 10.319, 21.093], [10.338, 6.49, 22.89], [1.586, 1.565, 24.704], [1.608, 0.758, 19.2], [6.878, 7.636, 18.953], [2.122, 2.544, 16.617], [10.221, 3.859, 20.564], [3.337, 7.962, 24.281], [5.087, 1.565, 24.706], [1.584, 10.286, 20.992], [10.209, 10.271, 19.111], [10.336, 1.239, 22.894], [5.13, 2.584, 20.851], [6.884, 0.995, 15.808], [5.088, 6.815, 24.706], [5.159, 6.416, 19.211], [6.836, 9.211, 22.698], [10.336, 3.962, 22.7], [3.47, 10.159, 19.117], [6.823, 9.005, 20.55], [8.668, 1.104, 19.453], [6.838, 7.96, 24.281], [1.484, 7.706, 20.715], [10.272, 7.544, 18.882], [5.083, 4.006, 24.655], [8.584, 4.007, 24.656], [3.785, 4.747, 18.807], [6.837, 1.238, 22.894], [8.528, 2.642, 20.766], [8.589, 6.815, 24.706], [5.087, 0.125, 23.181], [8.571, 7.798, 20.818], [3.06, 2.158, 19.516], [3.337, 3.962, 22.696], [3.501, 3.822, 20.547], [6.807, 3.77, 20.564], [1.586, 0.126, 23.179], [5.098, 5.153, 21.012], [5.087, 5.376, 23.182], [5.086, 9.256, 24.654], [8.586, 0.126, 23.181], [6.837, 3.96, 22.698], [10.332, 4.877, 15.18], [3.317, 8.797, 20.572], [1.585, 9.256, 24.652], [10.338, 0.964, 15.879], [8.563, 5.164, 21.027], [3.337, 9.21, 22.697], [10.337, 2.711, 24.282], [1.411, 6.386, 19.061], [1.586, 5.376, 23.182], [1.586, 6.815, 24.706], [5.051, 1.692, 17.255], [1.217, 4.61, 12.421], [10.18, 5.065, 18.982], [7.897, 4.53, 14.338], [5.133, 1.075, 15.271], [4.205, 4.084, 16.519], [10.016, 1.145, 14.264], [4.961, 2.572, 14.654], [5.543, 8.103, 14.731], [6.002, 6.688, 15.7], [7.02, 2.159, 17.133], [3.252, 7.306, 19.061], [7.595, 6.47, 16.04], [5.47, 0.038, 13.93], [6.866, 10.462, 19.15], [3.41, 0.499, 15.472], [1.843, 1.062, 15.987], [10.085, 6.504, 11.649], [6.853, 3.668, 16.484], [9.812, 2.715, 10.822], [1.724, 5.982, 16.753], [2.647, 4.425, 14.513], [1.657, 0.041, 17.3], [5.038, 6.39, 17.12], [1.292, 5.573, 15.143], [9.123, 2.472, 13.926], [6.873, 5.122, 19.075]]}, "structure_after_r2SCAN": {"cell_angstrom": [10.5, 10.5, 30.0], "elements": "O O Si O O O O O O O Si O O O Si Si O O Si Si O O Si Si O O Si O Si Si O Si Si Si Si Si O Si Si O Si O Si O O O O O Si O O O O O O Si O O O O O O O Si O O Si O O O O O Hf O O Hf O O O O O Hf Hf Hf O Hf O O O O Hf O O O Hf O O Hf Hf O O O O O O O Hf O O O Hf Hf Hf O O O O O O O O Hf O O O Hf Hf Hf O Hf O Hf O O Hf O O O O Hf Hf Hf O O O O La V La V O O V V O O O O O V O O O O O O O V O O", "tags": "01011101001011010000100101111100011100000000010100001111011111011111100021121221221111222221221111221121121221112112212122112112122221121122122111111111111111111111111111", "positions_angstrom": [[8.918, 8.432, 8.472], [0.806, 0.762, 11.401], [9.775, 1.052, 7.239], [7.049, 9.62, 9.908], [9.296, 9.081, 11.073], [5.268, 0.624, 11.085], [4.837, 8.443, 8.07], [8.66, 1.682, 17.462], [6.283, 1.078, 8.686], [0.777, 1.049, 6.651], [5.853, 8.89, 13.359], [5.702, 6.305, 5.642], [2.765, 2.475, 12.377], [4.65, 6.464, 10.016], [7.134, 6.383, 6.514], [2.02, 1.046, 12.43], [3.78, 4.45, 5.387], [2.109, 9.531, 5.526], [1.842, 8.138, 6.368], [5.511, 2.351, 8.04], [7.388, 8.858, 12.953], [2.535, 3.349, 7.341], [4.111, 5.93, 6.038], [8.405, 3.393, 10.473], [6.579, 3.515, 7.818], [9.51, 10.087, 13.507], [0.27, 1.618, 10.102], [3.852, 4.844, 12.05], [8.476, 9.826, 12.256], [8.245, 8.55, 9.918], [4.159, 5.885, 7.662], [8.142, 3.76, 7.54], [2.794, 3.078, 8.91], [1.07, 6.202, 12.203], [3.403, 5.632, 10.654], [2.699, 4.011, 12.824], [8.94, 2.442, 6.939], [2.239, 0.499, 6.224], [9.228, 8.556, 6.882], [8.087, 7.658, 6.112], [5.133, 6.892, 8.505], [8.111, 5.044, 6.515], [3.501, 2.99, 6.076], [4.367, 2.756, 9.109], [4.866, 2.257, 6.566], [5.637, 5.182, 14.704], [2.849, 6.98, 5.719], [8.228, 4.591, 11.568], [3.508, 9.333, 8.4], [3.264, 0.193, 7.506], [6.653, 6.576, 8.056], [2.259, 8.384, 7.937], [7.825, 7.074, 10.529], [2.254, 6.684, 11.208], [3.078, 10.378, 12.378], [4.239, 9.932, 11.33], [0.204, 7.961, 6.424], [2.668, 4.524, 9.722], [7.812, 0.647, 11.692], [8.083, 6.375, 13.231], [4.906, 8.635, 12.071], [1.361, 1.081, 13.951], [8.663, 4.085, 9.051], [6.729, 0.793, 10.319], [3.445, 9.582, 9.972], [7.119, 2.471, 10.46], [8.528, 6.216, 11.707], [1.682, 2.11, 9.496], [1.3, 6.711, 13.797], [9.102, 10.183, 6.63], [2.8, 1.732, 5.294], [9.939, 0.973, 8.858], [10.374, 7.74, 24.171], [5.143, 10.14, 20.96], [6.708, 2.22, 18.891], [6.874, 2.492, 24.174], [1.666, 4.679, 20.684], [1.627, 3.785, 24.545], [3.374, 1.016, 22.784], [5.143, 7.631, 20.639], [10.372, 8.991, 22.588], [3.374, 2.49, 24.171], [5.033, 0.91, 19.321], [10.321, 8.7, 20.462], [0.29, 2.019, 19.514], [8.545, 6.234, 19.231], [8.624, 1.346, 24.598], [3.374, 6.267, 22.786], [6.875, 6.266, 22.785], [8.622, 9.035, 24.546], [8.624, 5.154, 23.073], [8.619, 10.117, 20.985], [10.375, 6.269, 22.782], [1.623, 1.344, 24.596], [1.643, 0.558, 19.068], [6.909, 7.45, 18.852], [2.193, 2.275, 16.627], [10.261, 3.658, 20.45], [3.374, 7.74, 24.173], [5.124, 1.344, 24.597], [1.618, 10.086, 20.874], [10.236, 10.078, 19.006], [10.373, 1.018, 22.785], [5.167, 2.391, 20.761], [6.875, 0.801, 15.734], [5.125, 6.594, 24.598], [5.191, 6.226, 19.114], [6.873, 8.99, 22.589], [10.373, 3.741, 22.591], [3.512, 9.961, 19.008], [6.856, 8.812, 20.437], [8.709, 0.909, 19.345], [6.875, 7.739, 24.172], [1.511, 7.51, 20.614], [10.298, 7.359, 18.78], [5.12, 3.785, 24.546], [8.62, 3.786, 24.548], [3.838, 4.539, 18.712], [6.874, 1.017, 22.786], [8.565, 2.449, 20.65], [8.626, 6.594, 24.598], [5.124, -0.096, 23.073], [8.601, 7.598, 20.716], [3.085, 1.948, 19.462], [3.374, 3.74, 22.588], [3.535, 3.622, 20.446], [6.844, 3.576, 20.452], [1.623, -0.095, 23.07], [5.134, 4.955, 20.911], [5.124, 5.155, 23.073], [5.123, 9.034, 24.546], [8.622, -0.094, 23.072], [6.874, 3.739, 22.59], [10.384, 4.761, 15.118], [3.352, 8.602, 20.46], [1.622, 9.035, 24.544], [10.381, 0.824, 15.874], [8.599, 4.961, 20.918], [3.374, 8.989, 22.588], [10.374, 2.49, 24.174], [1.434, 6.197, 18.968], [1.623, 5.155, 23.073], [1.623, 6.594, 24.598], [5.064, 1.529, 17.173], [1.236, 4.58, 12.393], [10.218, 4.873, 18.883], [7.984, 4.446, 14.272], [5.115, 0.9, 15.198], [4.242, 3.909, 16.421], [10.053, 1.026, 14.266], [4.896, 2.394, 14.588], [5.557, 7.967, 14.651], [6.022, 6.547, 15.61], [7.034, 1.971, 17.034], [3.29, 7.104, 18.982], [7.605, 6.336, 15.992], [5.487, -0.087, 13.837], [6.9, 10.279, 19.044], [3.451, 0.229, 15.425], [1.886, 0.82, 15.939], [10.136, 6.484, 11.595], [6.875, 3.475, 16.36], [9.832, 2.698, 10.825], [1.752, 5.859, 16.721], [2.662, 4.327, 14.48], [1.669, -0.251, 17.212], [5.049, 6.229, 17.018], [1.326, 5.49, 15.1], [9.176, 2.366, 13.944], [6.91, 4.932, 18.966]]}, "run_times": ["melt and quench of 2 cells with the learned potential PET-MAD, 64 runs (170 atoms): 3,049 to 9,246 s each on 4 vCPUs (AMD EPYC).", "r²SCAN relaxation, 128 runs (170 atoms): 120 to 1,245 s each on 16 vCPUs (AMD EPYC, Intel Xeon).", "HSE06 single point, 4 runs (170 atoms): 857 to 1,393 s each on 16 vCPUs (AMD EPYC, Intel Xeon)."]}